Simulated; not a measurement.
{"formula": "Pb3ZrTi2O9", "space_group": "Pmm2", "property": "doping limits", "method": {"name": "r²SCAN supercells of the charged native defects, at one k-point, corrected for their size, and set against HSE06's band edges", "program": "VASP 6.6.1, with our DFT code for the band edges and the permittivity, and pydefect 0.10.1 for the correction", "known_error": "Where two crystals' limits differed by 0.75 eV or more, the one with the lower value had reached the higher measured carrier density in 26 of 26 p-type pairs, mostly against three oxides, and 36 of 47 n-type ones, and in wide gaps the limits can be too hopeful by 0.7 eV or more."}, "notes": ["A limit is the Fermi level at which the first of these native defects costs nothing, and says nothing of whether a dopant dissolves or is shallow.", "The remaining notes are on the crystal's structure and ground state.", "The gap in r²SCAN is typically 20 to 30% too narrow, by our tests."], "caution": "Some of these results are doubtful; see the notes after them.", "structure": {"cell": {"a": 3.965, "b": 11.792, "c": 4.367}, "sites": [["Pb", "1a", 0, 0, 0], ["Pb", "2g", 0, 0.3251, 0.0011], ["Zr", "1d", 0.5, 0.5, 0.5586], ["Ti", "2h", 0.5, 0.1622, 0.5511], ["O", "1b", 0, 0.5, 0.6613], ["O", "1c", 0.5, 0, 0.6529], ["O", "1d", 0.5, 0.5, 0.1114], ["O", "2g", 0, 0.1625, 0.6438], ["O", "2h", 0.5, 0.163, 0.1517], ["O", "2h", 0.5, 0.3231, 0.6486]], "relaxed_in": "r²SCAN", "starting_structure": "a calculated one from the Materials Project"}, "values": {"host_band_gap_eV": 3.39, "p_type_limit_above_valence_band_eV": 0.72, "n_type_limit_below_conduction_band_eV": 0.98, "growth_for_these_limits": "the best for each doping", "are_only_lower_bounds": true}, "ground_state": {"method": "r²SCAN", "program": "our DFT code", "energy_above_hull_meV_per_atom": 23, "magnetic_order": "none"}, "notes_on_the_results": {"notes": ["The limits are from vacancies of Pb, Zr, Ti and O; interstitial Pb, Zr, Ti and O; the antisites O on Zr, O on Ti, O on Pb, Zr on O, Zr on Pb, Ti on O, Ti on Pb, Pb on O, Pb on Zr and Pb on Ti. Of the sites of O, only three were calculated. Net charges are in brackets, with any spin. With its electrons paired, each is taken at its usual charges, or, if it has none, at growing charges of both signs, up to one that is too great for it, and beyond 4 only as far as its ions' full charges lead. Unpaired electrons are tried where one of those states has a level for them. A listed state needn't be the defect's stable one anywhere in the gap, and at a high charge may include carriers that the host traps beside it. The supercell has 90 atoms, and its images lie 9.6 Å apart. There, at one mean-value k-point, away from Γ, VASP relaxed 155 defect structures with PBEsol, and then, with r²SCAN, each defect's best at each charge that it held. A relaxation stops, often at its first step in the second functional, once it is predicted to gain under 4 meV more in the first or 8 meV in the second, and that gain is counted. One that runs out of steps may have up to 50 meV left. The size correction (after Kumagai and Oba) uses a static permittivity of 18 to 131 by axis.", "Aligned by the mean electrostatic potential, HSE06's valence-band top lies 0.39 eV below r²SCAN's, and its conduction-band bottom 0.54 eV above r²SCAN's, whose gap is 2.46 eV with the supercell's settings. These values leave out spin–orbit coupling, which narrows the ground state's gap by 0.02 eV. HSE06 can make a gap this wide too narrow, and both limits too hopeful. In our tests the limits were up to 0.7 eV too hopeful in main-group oxides and nitrides, and the gaps fell shortest in salts, while those of titanates and a tantalate were about right. The chemical potentials are bounded by the crystal's competing phases, calculated in our DFT code with r²SCAN at 0 K, and by O₂ at 1000 K and 1 bar, with free energies from CODATA and the NIST-JANAF tables. Any lower form of its own formula is ignored. These energies put the crystal 23 meV per atom above its competing phases of other formulas, which is within the functional's error, so it is taken as level with them, which narrows the chemical potentials' range or fixes them.", "p-type limit: 0.72 eV, counted from the valence-band top into the gap. With the Fermi level there, the O vacancy (2+) costs nothing. This is with chemical potentials, counted from the elements at 0 K, of −1.40 eV for Pb, −9.03 eV for Zr, −8.02 eV for Ti and −1.10 eV for O, in equilibrium with O₂ gas at 1000 K and 1 bar, solid PbO from the Materials Project, solid ZrO₂ from the Materials Project and solid PbTiO₃ from the Materials Project.", "In that growth, with the Fermi level at the valence-band top, the formation energies, in the order in which the donors would pin it, are −1.44 eV for the O vacancy (2+), −0.98 eV for Zr on Pb (2+), −2.27 eV for Ti on O (6+), −1.02 eV for Zr on O (6+), −0.59 eV for Pb on O (4+), −1.03 eV for Zr on O (7+, spin 1/2), −0.55 eV for interstitial Ti (4+), 0.01 eV for Ti on Pb (2+), 0.05 eV for interstitial Zr (4+), 0.16 eV for Ti on O (5+, spin 1/2), 0.15 eV for interstitial Pb (4+), 0.26 eV for interstitial Zr (5+, spin 1/2), 1.77 eV for Zr on O (5+, spin 1/2), 1.31 eV for interstitial Pb (3+, spin 1/2), 1.50 eV for interstitial Ti (3+, spin 1/2), 2.59 eV for Ti on O (4+), 2.17 eV for Pb on O (3+, spin 1/2), 3.93 eV for Zr on O (4+), 2.19 eV for interstitial Pb (2+), 5.20 eV for Ti on O (3+, spin 1/2), 4.26 eV for Pb on O (2+), 6.71 eV for Zr on O (3+, spin 1/2), 2.47 eV for Ti on Pb (+, spin 1/2), 5.68 eV for O on Ti (2+), 5.80 eV for O on Zr (2+), 8.08 eV for Ti on O (2+), 9.56 eV for Zr on O (2+), 5.89 eV for O on Ti (+, spin 1/2) and 5.94 eV for O on Zr (+, spin 1/2). Where a defect costs more at a greater charge, by these energies it never takes that charge with the Fermi level in the gap. Around the O vacancy (2+), its nearest Zr (at first 1.95 Å away) moves about 0.55 Å outwards.", "n-type limit: 0.98 eV, counted from the conduction-band bottom into the gap. With the Fermi level there, the Ti vacancy (4−) costs nothing. This is with chemical potentials, counted from the elements at 0 K, of 0.00 eV for Pb, −6.23 eV for Zr, −5.23 eV for Ti and −2.50 eV for O, in equilibrium with elemental Pb, solid PbO from the Materials Project, solid ZrO₂ from the Materials Project and solid PbTiO₃ from the Materials Project.", "In that growth, with the Fermi level at the conduction-band bottom, the formation energies, in the order in which the acceptors would pin it, are −3.90 eV for the Ti vacancy (4−), −1.85 eV for the Pb vacancy (2−), −3.40 eV for the Zr vacancy (4−), −4.71 eV for O on Zr (6−), −2.81 eV for O on Pb (4−), −1.35 eV for interstitial O (2−), −0.85 eV for Pb on Ti (2−), −2.11 eV for O on Zr (5−, spin 1/2), −0.64 eV for Pb on Zr (2−), −0.48 eV for O on Pb (3−, spin 1/2), −0.30 eV for O on Ti (4−), 0.45 eV for O on Zr (4−), 1.54 eV for O on Pb (2−), 3.04 eV for O on Ti (3−, spin 1/2), 1.07 eV for Pb on Ti (−, spin 1/2), 1.27 eV for interstitial O (−, spin 1/2), 1.28 eV for Pb on Zr (−, spin 1/2), 5.17 eV for O on Ti (2−), 5.30 eV for O on Zr (2−), 5.83 eV for Pb on O (2−), 9.20 eV for Ti on O (2−), 6.54 eV for Pb on O (−, spin 1/2), 7.33 eV for O on Ti (−, spin 1/2) and 7.46 eV for O on Zr (−, spin 1/2). Around the Ti vacancy (4−), one Pb atom nearby moves 1.1 Å towards the site, and then has 3 O at 2.21 to 2.41 Å.", "O on Zr (4+), O on Zr (3+), O on Ti (4+), O on Ti (3+), O on Pb (2+) and O on Pb (+) are left out, since each doesn't hold that charge here, and takes electrons from the valence band or from distant atoms. O on Ti (6−), O on Ti (5−), Zr on O (2−), Zr on O (−), Ti on O (4−), Ti on O (−), Ti on O (3−), Pb on O (4−) and Pb on O (3−) are left out, since each doesn't hold that charge here, and gives electrons to the conduction band or to distant atoms. Whether a defect holds a charge was tested only in PBEsol or r²SCAN, so a state that is left out might be held with the Fermi level between r²SCAN's band edge and HSE06's. Ti on Zr wasn't calculated, being neutral at the ions' usual charges. But such an added ion may take another charge, so a limit may be too hopeful. A hole or an electron in a wide orbital that is made of a band's own states is taken to move with that band's edge from r²SCAN to HSE06. The formation energies above include that change, which is 0.39 eV for interstitial Zr (5+, spin 1/2), 0.39 eV for Zr on O (7+, spin 1/2) and 0.39 eV for O on Ti (3−, spin 1/2).", "Another form of this crystal is 2 meV per atom lower, so this one may be unstable to a distortion that this supercell can't hold."]}, "run_times": {"this_property": ["Our DFT code, r²SCAN single point (15 atoms, 50 k-points): 11 s on 4 vCPUs (AMD EPYC).", "Our DFT code, HSE06 single point with band energies (15 atoms, 50 k-points, bands at 5 k-points): 1.9 min on 16 vCPUs (AMD EPYC).", "Our DFT code, r²SCAN single point with band energies (15 atoms, 96 k-points, bands at 4 k-points): 15 s on 4 vCPUs (AMD EPYC).", "Our DFT code, r²SCAN DFPT Γ-point phonons, permittivity and Born charges with their ground state (15 atoms, 72 k-points, further k-points of its own for the field's response): 53 s on 16 vCPUs (AMD EPYC).", "Our DFT code, r²SCAN DFPT Γ-point phonons with their ground state (15 atoms, 288 k-points): 2.2 min on 16 vCPUs (AMD EPYC).", "pydefect, finite-size charge corrections, 210 runs: 2 to 6 s each on 4 vCPUs, summing to 13 min.", "Its runs, timed or not, include those on the perfect crystal, and any on an element, but not those behind its hull of competing phases."]}}